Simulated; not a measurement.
{"formula": "HfAu6Al", "space_group": "C2/m", "property": "Bader charges", "method": {"name": "r²SCAN, with Bader's analysis of the density", "program": "our DFT code", "known_error": "In our tests on over 100 crystals, our DFT code's and VASP's mean charges of an element differed by 0.01 e in the median, and by about 0.3 e at most, in perchlorates, where our DFT code's match a calculation with all the electrons."}, "notes": ["A Bader charge is not an oxidation state: in a salt it's usually smaller, and in an alloy it also counts how the atoms share the space.", "Our own script averages the atoms' charges, and gives any maximum of the density on a bond between two like atoms of a non-metal or metalloid to those atoms.", "Electrons between the atoms, as in an electride, count as an atom's unless the density has a maximum there.", "The values leave out spin–orbit coupling."], "values": {"mean_charges_e": {"Hf": 1.94, "Au": -0.6, "Al": 1.68}, "mean_basin_volumes_Å3": {"Hf": 12.7, "Au": 19.7, "Al": 8.3}}, "structure": {"cell": {"a": 9.125, "b": 4.26, "c": 7.903, "beta": 115.24}, "sites": [["Hf", "2a", 0, 0, 0], ["Au", "4i", 0.2337, 0, 0.375], ["Au", "4i", 0.2524, 0, 0.8696], ["Au", "4i", 0.4915, 0, 0.2572], ["Al", "2c", 0, 0, 0.5]], "relaxed_in": "r²SCAN", "starting_structure": "a calculated one from the Alexandria database"}, "ground_state": {"method": "r²SCAN", "program": "our DFT code", "energy_above_hull_meV_per_atom": 57, "magnetic_order": "none"}, "run_times": {"this_property": ["Our DFT code, r²SCAN single point with Bader charges (8 atoms, 720 k-points): 15 s on 16 vCPUs (AMD EPYC)."]}}